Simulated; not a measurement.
{"formula": "TeO2", "space_group": "C2/c", "property": "point defect", "of": {"defect": "interstitial O"}, "method": {"name": "HSE06 supercell at one k-point, with the atoms held where r²SCAN+rVV10 left them after a search in PBEsol, and corrected for its size", "program": "VASP 6.6.1, with our DFT code for the band gap and the permittivities, and pydefect 0.10.1 for the correction"}, "notes": ["Charges from 0 to −2 were calculated, in a supercell of 48 atoms whose images lie 9.5 Å apart. There, at one mean-value k-point, away from Γ, VASP relaxed eleven defect structures with PBEsol, and then, with r²SCAN+rVV10, the best at each charge that the defect held. A relaxation stops, often at its first step in the second functional, once it is predicted to gain under 4 meV more in the first or 8 meV in the second, and that gain is counted. One that runs out of steps may have up to 50 meV left. The size correction (after Kumagai and Oba) uses a static permittivity of 5 to 21 by axis.", "Only the nearest neighbours are listed, so longer bonds may be left out.", "The remaining notes are on the crystal's structure and ground state.", "The gap in r²SCAN+rVV10 is typically 20 to 30% too narrow, by our tests."], "caution": "Some of these results are doubtful; see the notes after them.", "values": {"host_band_gap_eV": 3.77, "stable_charges": [0, -2], "further_charges_may_be_stable": true, "transition_levels": [{"charges": "0/-2", "above_valence_band_eV": 2.12, "below_conduction_band_eV": 1.65}]}, "structure": {"cell": {"a": 7.236, "b": 4.925, "c": 5.256, "beta": 101}, "sites": [["Te", "4e", 0, 0.1785, 0.25], ["O", "8f", 0.1559, 0.0791, 0.6155]], "relaxed_in": "r²SCAN+rVV10", "starting_structure": "a calculated one from the Alexandria database"}, "ground_state": {"method": "r²SCAN+rVV10", "program": "our DFT code", "energy_above_hull_meV_per_atom": 11, "magnetic_order": "none"}, "notes_on_the_results": {"notes": ["VASP then ran HSE06 on four of the defect's structures and on the perfect cell, with the atoms held. Those are the states that were stable in r²SCAN or might become so, and the hybrid hasn't tested any other charge. The valence-band top is the perfect cell's highest level, moved by r²SCAN's step from its k-point to the true top, and the gap of 3.8 eV is HSE06's by our DFT code. These values leave out spin–orbit coupling, which narrows the ground state's gap by 0.05 eV.", "As the Fermi level rises through the gap, the defect's charge goes from 0 to −2. (0/−2) lies 2.12 eV above the valence-band top and 1.65 eV below the conduction-band bottom. It takes more than one electron at once (negative U), and there the charge −1 lies 0.33 eV higher. No positive state was found to be stable in the gap.", "Counting from the valence-band top, the study from r²SCAN+rVV10's energies, in the same gap, has (0/−2) at 2.00 eV.", "At a charge of −2, it has 2 Te at 1.94 Å. At a charge of 0, it has 1 Te at 1.78 Å.", "No run was made at a positive charge, since the search stops where PBEsol shows no level of the defect's own for more holes, so such a state isn't ruled out.", "HSE06 often makes so wide a gap too narrow, by a few tenths of an eV or, in the widest, by over 2 eV, so levels may lie further from one edge or both than is given, and one just inside the true gap may be missed.", "The remaining notes are on the crystal's structure and ground state.", "The crystal lies 11 meV per atom above another structure of this formula, a measured one (COD 1530871) in space group P4_32_12, whose strongest bonds, judged by their lengths, form a three-dimensional network."], "on_the_method": {"known_error": "This sort of defect wasn't checked systematically, but donors' levels deeper than 0.1 eV were 0.3 eV from measured ones on average, and anion vacancies' 0.5 eV."}}, "run_times": {"this_property": ["Our DFT code, r²SCAN single point, 2 runs (6 atoms): 4 s (128 k-points) and 5 s (400 k-points) on 4 vCPUs (AMD EPYC).", "Our DFT code, r²SCAN single point with band energies, 3 runs (6 atoms, 128 k-points): from 5 s (bands at 58 k-points) to 10 s (bands at 180 k-points) on 4 vCPUs (AMD EPYC), summing to 20 s.", "Our DFT code, HSE06 single point with band energies (6 atoms, 75 k-points, bands at 4 k-points): 20 s on 16 vCPUs (AMD EPYC).", "Our DFT code, r²SCAN single point with band energies (6 atoms, 192 k-points, bands at 4 k-points): 8 s on 4 vCPUs (AMD EPYC).", "Our DFT code, r²SCAN DFPT Γ-point phonons, permittivity and Born charges with their ground state (6 atoms, 128 k-points, further k-points of its own for the field's response): 16 s on 16 vCPUs (AMD EPYC).", "pydefect, finite-size charge corrections, 15 runs: 2 to 3 s each on 4 vCPUs, summing to 40 s.", "Its runs, timed or not, include those on the perfect crystal, and the semilocal search for the defect's structures."]}}